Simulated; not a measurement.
{"formula": "Th3Sb4", "space_group": "I-43d", "property": "effective masses", "method": {"name": "r²SCAN+rVV10 without spin–orbit coupling or phonons, as the bare bands' conductivity masses, averaged over each edge's carriers at 300 K", "program": "The DFT code and BoltzTraP2 26.3.1", "known_error": "We have no test on the bands of thorium, whose masses depend strongly on the functional."}, "notes": ["The distance to the next band is the least at one k-point, among the states within 0.1 eV of the edge.", "Spin–orbit coupling splits a degenerate valence top, and in our tests on nine cubic crystals made the holes' density-of-states mass 1.8 times lighter.", "In reality an actinide's 5f bands are much changed by spin–orbit coupling and by correlation, which are left out, so the figures for any edge that is made of them are only a rough guide.", "Coordinates of k are in the reciprocal axes of the conventional cell.", "The remaining notes are on the crystal's structure and ground state.", "The ground state's two gaps alone don't show whether spin–orbit coupling has inverted the bands.", "With spin–orbit coupling a gap in r²SCAN+rVV10 is usually too narrow, unless the bands are inverted, so it needn't be nearer the real one than the gap without."], "caution": "The crystal's structure or ground state is in some doubt; see the notes after the results.", "structure": {"cell": {"a": 9.423}, "sites": [["Th", "12a", 0.375, 0, 0.25], ["Sb", "16c", 0.0794, 0.0794, 0.0794]], "relaxed_in": "r²SCAN+rVV10", "starting_structure": "a measured one from the Crystallography Open Database"}, "values": {"electron_mass_mₑ": 0.31, "electron_density_of_states_mass_mₑ": 0.47, "effective_density_of_conduction_states_at_300_K_per_cm3": 8e+18, "conduction_bottom_at": "Γ", "distance_to_the_next_conduction_band_eV": 0.0, "hole_mass_mₑ": 0.61, "hole_density_of_states_mass_mₑ": 4.4, "effective_density_of_valence_states_at_300_K_per_cm3": 2.3e+20, "valence_top_at": "near k = (0.43, 0.02, 0)", "distance_to_the_next_valence_band_eV": 0.0}, "ground_state": {"method": "r²SCAN+rVV10", "program": "dft", "energy_above_hull_meV_per_atom": 0, "magnetic_order": "none"}, "notes_on_the_results": {"notes": ["Two bands meet at the conduction bottom, to within 5 meV.", "Two bands meet at the valence top, to within 5 meV.", "The remaining notes are on the crystal's structure and ground state.", "In r²SCAN+rVV10, a gap as narrow as this crystal's is often half the real one, or less."]}, "run_times": {"this_property": ["r²SCAN+rVV10 single point with band energies, 2 runs (14 atoms, 4×4×4 k-mesh): 15 s (bands at 1 k-point) and 23 s (bands at 10 k-points) on 4 vCPUs (AMD EPYC).", "r²SCAN+rVV10 single point with band energies, 6 runs (14 atoms, 4×4×4 k-mesh): from 28 s (bands at 65 k-points) to 75 s (bands at 320 k-points) on 16 vCPUs (AMD EPYC), summing to 5.0 min.", "BoltzTraP2, band interpolation and Boltzmann transport (14 atoms, 6 bands, 480 irreducible k-points): 10 s on 4 vCPUs (AMD EPYC).", "Together these used 83 vCPU-minutes."]}}